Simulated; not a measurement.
{"formula": "TaNbTe4", "space_group": "P-6m2", "property": "plasma frequency and Fermi velocity", "method": {"name": "r²SCAN+rVV10", "program": "The DFT code and BoltzTraP2 26.3.1", "known_error": "In our tests on 28 metals, its plasma frequencies missed the measured ones by 13% in the median and were mostly too high, most of all in the magnets Fe and FeSn, at 1.7 and 2.6 times the measured."}, "notes": ["BoltzTraP2 interpolated the bands from 260 irreducible k-points. The sums over the Fermi surface are at 300 K, without spin–orbit coupling. The plasma frequency is Drude's, unscreened. All electrons are taken to have one mean free path λ, which isn't calculated. Correlations that make electrons heavier are left out.", "These are the figures of the magnetic order that is given, and can change much with that order.", "The remaining notes are on the crystal's structure and ground state.", "r²SCAN+rVV10 can give a metal moments that are too large, or that the real one lacks, and can choose the wrong order."], "caution": "The crystal's structure or ground state is in some doubt; see the notes after the results.", "values": {"plasma_frequency_eV": 1.74, "rms_fermi_velocity_1e5_m_per_s": 3.09, "resistivity_times_mean_free_path_1e-16_ohm_m2": 52.8, "lowest_plasma_frequency_eV": 0.84, "highest_plasma_frequency_eV": 2.05, "resistivity_times_mean_free_path_along_best_axis_1e-16_ohm_m2": 38.8, "resistivity_times_mean_free_path_along_worst_axis_1e-16_ohm_m2": 189, "spin_polarisation_of_current_percent": -11}, "structure": {"cell": {"a": 3.693, "c": 14.108}, "sites": [["Ta", "1a", 0, 0, 0], ["Nb", "1d", "1/3", "2/3", 0.5], ["Te", "2g", 0, 0, 0.3704], ["Te", "2h", "1/3", "2/3", 0.1287]], "relaxed_in": "r²SCAN+rVV10", "starting_structure": "a calculated one from the Open Quantum Materials Database"}, "ground_state": {"method": "r²SCAN+rVV10", "program": "dft", "energy_above_hull_meV_per_atom": 16, "magnetic_order": "ferromagnetic", "kind_of_order_is_decided_in_this_method": false}, "notes_on_the_results": {"notes": ["The plasma frequency is 2.05 eV in the ab plane and 0.84 along c, with a root mean square of 1.74.", "The resistivity times λ is 38.8 × 10⁻¹⁶ Ω m² in the ab plane and 189 along c, with a harmonic mean of 52.8.", "The mean plasma frequency is 1.16 eV for the majority spin and 1.30 eV for the minority spin, which add in squares. In these sums the two spins have 0.13 and 0.20 states per eV and atom, with root-mean-square velocities of 3.26 and 2.98 × 10⁵ m/s. With one relaxation time, the current's spin polarisation is 11%, in favour of the minority spin.", "The remaining notes are on the crystal's structure and ground state.", "Another structure of this formula, one from the Materials Project in space group P1, lies 8 meV per atom below the crystal.", "The magnetic order is undecided, since the lowest states are too close to rank with confidence."]}, "run_times": {"this_property": ["r²SCAN+rVV10 single point with band energies, 5 runs (6 atoms, 676 k-points, spin-polarised): from 23 s (bands at 63 k-points) to 50 s (bands at 320 k-points) on 16 vCPUs (Intel Xeon), summing to 2.9 min.", "BoltzTraP2, band interpolation and Boltzmann transport, 3 runs (6 atoms, 6 bands): from 4 s (63 irreducible k-points) to 6 s (260 irreducible k-points) on 4 vCPUs (AMD EPYC), summing to 14 s.", "Together these used 47 vCPU-minutes."]}}